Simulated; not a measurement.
{"reaction": "Y(nPr)3 → YH(nPr)2 + propene", "what": "β-Hydride elimination from nPr in tripropylyttrium, in the gas", "ligands": {"nPr": "propyl"}, "about": "Each species is calculated as one uncharged molecule in vacuum, in its lowest form found, whatever its form in a real solid, liquid or vapour. Molecules are chosen to fill series, and some have never been made.", "series": ["β-Hydride elimination from nPr in M(nPr)3, in the gas", "β-Hydride elimination from X in YX3, in the gas"], "method": {"program": "The DFT code, in Gaussian basis sets, with all electrons and scalar relativity (X2C).", "structures": "Shapes, conformers and spins were searched with the learned potential OrbMol-v2. The lowest few of each spin were then relaxed in PBE0-D3(BJ), which also gave the harmonic vibrations. That used x2c-TZVPPall on C and H, and the energies' basis on other atoms.", "energies": "Single points on those structures, each with a search for lower electronic states, in x2c-TZVPPall (quadruple zeta from K on) with added diffuse functions, and with no counterpoise correction. Open shells are unrestricted, and so is a singlet where that lowers it. Each species has the spin that is lowest in ωB97M-V, which is the main method. ωB97M(2) is a double hybrid.", "CCSD(T)": "On restricted Hartree–Fock orbitals, in x2c-TZVPPall, plus MP2's change on going to x2c-QZVPPall with added diffuse functions. Hf to Hg instead have cc-pwCVTZ-PP and cc-pwCVQZ-PP, with core potentials. The valence is correlated, with any shells just under it, and the rest is frozen. It isn't extrapolated to a complete basis.", "thermal_terms": "An ideal gas at 1 bar, of rigid rotors with PBE0-D3(BJ)'s unscaled harmonic vibrations. The entropy of modes under about 100 cm⁻¹ is damped by Grimme's formula. Only one conformer counts, so entropies and free energies of floppy molecules are rough. All the methods share these terms, and the spin–orbit shift.", "charges_and_bond_orders": "Intrinsic charges and spin populations come from the DFT code's own form of intrinsic atomic orbitals, and bond orders are Wiberg–Mayer indices in similar orbitals.", "spin_orbit_coupling": "Its shift is that of self-consistent two-component PBE0, in a triple-zeta basis with spin–orbit core potentials on heavy atoms. A light degenerate radical has its first-order lowering instead, and a free F, Cl or Br atom has its hydride's shift plus that lowering (an atom's from the DFT code's built-in PBE atom)."}, "check_against_measurements": "This kind of step is unchecked, as the check had no such case. On 16 measured enthalpies of reductive elimination (of H2, CH4, SiH4 or a halogen, mostly from groups 13 and 14), ωB97M-V is off by a mean of 11 kJ/mol (3.7%), and passes the marks that were set beforehand.", "check_of_the_search": "Of 139 random reactions that were searched again, with 2.5 times the effort and other random starts, 0 of 263 species and 2 of 32 saddles came out over 4 kJ/mol lower. The largest fall in a barrier was 41 kJ/mol (13%). The reaction enthalpies moved by a mean of 0.1 kJ/mol (0.04%). That leaves out 1 whose repeat hadn't ended.", "products_less_reactants": {"enthalpy_at_298_K_kJ_per_mol": {"ωB97M-V": 101.7, "PBE0-D3(BJ)": 114.1, "r²SCAN-D4": 110.1, "ωB97M(2)": 104.6, "CCSD(T)": 103.2}, "agreement": "The 5 values agree on its sign. They span 12 kJ/mol, or 12% of ωB97M-V's.", "its_parts_kJ_per_mol": {"ωB97M-V electronic energy": 118.4, "spin–orbit shift": 0.0, "PBE0-D3(BJ) zero-point energy": -17.7, "heating to 298 K": 1.0}, "PBE0-D3(BJ)_entropy_at_298_K_J_per_mol_K": 176, "ωB97M-V_Gibbs_energy_at_1_bar_kJ_per_mol": {"298 K": 49, "500 K": 11, "700 K": -27}, "D3(BJ)_dispersion's_part_of_PBE0's_value_kJ_per_mol": 16.5}, "barrier": {"path": "One step, in the reactant's spin, in which a hydrogen moves from the ligand's β carbon to the centre, through a four-membered ring. No other mechanism was searched, and one may be faster.", "search": "It's the lowest found in 48 tries with the learned potential OrbMol-v2, refined in PBE0-D3(BJ). It was followed downhill to both sides in PBE0-D3(BJ) too.", "check_against_measurements": "This reaction counts as unchecked, as the check had too few cases like it. A check on 9 measured activation energies (of β-hydride elimination from alkyls of B, Al and Ga, and of the decay of SiH4, Si2H6 and GeH4) missed its marks, as only 5 gave a saddle in PBE0. With ωB97M-V added for such saddles, 9 of the same cases give one, and ωB97M-V is off by a mean of 10 kJ/mol (6.3%), and most on Si2H6, whose saddle lies under its products. Its changes between like molecules are 83% off, and too few are clear for a verdict.", "notes": ["In enthalpy the saddle lies below the separate products, so parting those takes more than this barrier."], "from_the_separate_reactants_to_the_saddle_without_tunnelling": {"enthalpy_at_298_K_kJ_per_mol": {"ωB97M-V": 66.8, "PBE0-D3(BJ)": 66.8, "r²SCAN-D4": 59.9, "ωB97M(2)": 70.4, "CCSD(T)": 69.4}, "agreement": "The 5 values agree on its sign. They span 10 kJ/mol, or 16% of ωB97M-V's.", "its_parts_kJ_per_mol": {"ωB97M-V electronic energy": 81.0, "spin–orbit shift": 0.0, "PBE0-D3(BJ) zero-point energy": -14.7, "heating to 298 K": 0.5}, "PBE0-D3(BJ)_entropy_at_298_K_J_per_mol_K": 6, "ωB97M-V_Gibbs_energy_at_1_bar_kJ_per_mol": {"298 K": 65, "500 K": 64, "700 K": 64}, "D3(BJ)_dispersion's_part_of_PBE0's_value_kJ_per_mol": 1.8}, "saddle_in_PBE0-D3(BJ)": {"imaginary_wavenumber_cm⁻¹": 310, "breaking": [{"bond": "C–H", "length_Å": 2.034, "order": 0.19}, {"bond": "Y–C", "length_Å": 2.556, "order": 0.32}], "forming": [{"bond": "Y–H", "length_Å": 2.032, "order": 0.57}], "moving_hydrogen's_intrinsic_charge_e": -0.33, "centre's_intrinsic_charge_e": 1.11, "atoms_Å": "Y 0.000 0.000 0.000; C 1.394 2.518 1.688; C 2.040 1.222 1.219; C 1.411 -0.009 1.857; H 0.304 2.496 1.575; H 1.589 2.665 2.752; H 1.766 3.388 1.144; H 1.966 1.192 0.090; H 3.126 1.285 1.340; H 1.103 0.195 2.885; H 2.109 -0.854 1.867; C 1.935 -2.448 -1.925; C 0.509 -2.005 -1.930; C -0.373 -2.344 -0.949; H 2.572 -1.754 -2.469; H 1.999 -3.430 -2.406; H 2.320 -2.555 -0.910; H 1.023 -0.045 -1.755; H 0.124 -1.652 -2.878; H -0.035 -2.882 -0.065; H -1.445 -2.251 -1.098; C -1.892 1.961 -2.403; C -1.313 2.162 -1.013; C -1.954 1.283 0.049; H -2.937 2.277 -2.424; H -1.866 0.904 -2.685; H -1.343 2.518 -3.165; H -1.320 3.224 -0.751; H -0.200 1.971 -1.139; H -2.126 1.819 0.986; H -2.911 0.886 -0.295"}}, "rates": {"method": "Transition-state theory for this one path, with no tunnelling or recrossing. It's capped where the step or its reverse would outrun the collisions of hard spheres 5 Å across. It's the forward rate alone, in the high-pressure limit, so a small molecule at a reactor's pressure can be far slower, and a surface far faster. The rates aren't checked against measurements, and an error of 10 kJ/mol changes one 8-fold at 300 °C. The methods share their entropies, whose error can be tenfold too, and isn't in the spread.", "200 °C": {"log10_of_the_rate_per_s": {"ωB97M-V": 5.9, "PBE0-D3(BJ)": 5.9, "r²SCAN-D4": 6.6, "ωB97M(2)": 5.5, "CCSD(T)": 5.6}, "spread_across_methods_in_powers_of_ten": 1.2, "in_ωB97M-V": {"set_by": "the saddle", "ΔH_kJ_per_mol": 67, "log10_of_the_prefactor_of_exp(−ΔH/RT)_per_s": 13.3}}, "300 °C": {"log10_of_the_rate_per_s": {"ωB97M-V": 7.2, "PBE0-D3(BJ)": 7.2, "r²SCAN-D4": 7.8, "ωB97M(2)": 6.9, "CCSD(T)": 7.0}, "spread_across_methods_in_powers_of_ten": 1.0, "in_ωB97M-V": {"set_by": "the saddle", "ΔH_kJ_per_mol": 67, "log10_of_the_prefactor_of_exp(−ΔH/RT)_per_s": 13.3}}, "400 °C": {"log10_of_the_rate_per_s": {"ωB97M-V": 8.2, "PBE0-D3(BJ)": 8.2, "r²SCAN-D4": 8.7, "ωB97M(2)": 7.9, "CCSD(T)": 8.0}, "spread_across_methods_in_powers_of_ten": 0.8, "in_ωB97M-V": {"set_by": "the saddle", "ΔH_kJ_per_mol": 67, "log10_of_the_prefactor_of_exp(−ΔH/RT)_per_s": 13.4}}}, "species": [{"species": "Y(nPr)3", "name": "tripropylyttrium", "formula": "C9H21Y", "spin": "singlet", "starts_relaxed": {"by the learned potential": 48, "by DFT, until clearly higher": 2}, "in_PBE0-D3(BJ)": {"bonds_to_the_centre": [{"ligand": "nPr", "count": 3, "distances_Å": {"Y–C": 2.343}, "bond_order": 0.72, "relaxed_force_constant_N_per_m": 144, "ligand's_intrinsic_charge_e": -0.37}], "angles_degrees": {"C–Y–C": [117, 126]}, "centre's_charge_e": {"intrinsic": 1.18, "Bader": 1.95}, "dipole_moment_D": 0.44, "highest_filled_level_eV": -5.53, "orbital_gap_eV": 4.98, "zero_point_energy_kJ_per_mol": 718.4, "entropy_at_298_K_J_per_mol_K": 525, "strongest_harmonic_infrared_bands_[cm⁻¹,km/mol]": [[530, 65], [2601, 210], [3033, 96], [3048, 85], [3105, 85]], "atoms_Å": "Y 0.000 0.000 0.000; C 2.165 2.043 -0.148; C 2.449 0.744 0.604; C 1.467 0.522 1.750; H 1.126 2.146 -0.516; H 2.299 2.892 0.524; H 2.814 2.173 -1.015; H 2.405 -0.103 -0.126; H 3.506 0.726 0.890; H 1.383 1.426 2.358; H 1.793 -0.301 2.394; C 2.194 -1.534 -2.910; C 0.826 -1.184 -2.344; C 0.372 -2.014 -1.152; H 2.502 -0.851 -3.706; H 2.180 -2.548 -3.312; H 2.955 -1.504 -2.126; H 0.884 -0.071 -2.124; H 0.076 -1.202 -3.140; H 1.194 -2.622 -0.761; H -0.446 -2.683 -1.419; C -2.506 0.471 1.592; C -2.609 0.242 0.086; C -1.828 1.292 -0.701; H -2.957 1.431 1.848; H -1.469 0.541 1.969; H -2.996 -0.313 2.170; H -3.665 0.147 -0.190; H -2.235 -0.791 -0.142; H -2.081 1.254 -1.765; H -2.056 2.292 -0.325"}}, {"species": "YH(nPr)2", "name": "hydridodipropylyttrium", "formula": "C6H15Y", "spin": "singlet", "starts_relaxed": {"by the learned potential": 44, "by DFT, until clearly higher": 3}, "in_PBE0-D3(BJ)": {"bonds_to_the_centre": [{"ligand": "H", "count": 1, "distances_Å": {"Y–H": 2.022}, "bond_order": 0.77, "relaxed_force_constant_N_per_m": 109, "ligand's_intrinsic_charge_e": -0.43}, {"ligand": "nPr", "count": 2, "distances_Å": {"Y–C": 2.327}, "bond_order": 0.73, "relaxed_force_constant_N_per_m": 150, "ligand's_intrinsic_charge_e": -0.37}], "angles_degrees": {"C–Y–C": [119], "C–Y–H": [117, 124]}, "centre's_charge_e": {"intrinsic": 1.17, "Bader": 1.96}, "dipole_moment_D": 1.84, "highest_filled_level_eV": -5.87, "orbital_gap_eV": 5.05, "zero_point_energy_kJ_per_mol": 491.4, "entropy_at_298_K_J_per_mol_K": 436, "strongest_harmonic_infrared_bands_[cm⁻¹,km/mol]": [[212, 159], [237, 99], [400, 80], [546, 199], [1379, 532]], "atoms_Å": "Y 0.000 0.000 0.000; H 1.351 -0.779 1.287; C -2.206 1.442 1.382; C -2.103 -0.075 1.525; C -2.185 -0.782 0.174; H -2.066 1.962 2.330; H -3.183 1.706 0.974; H -1.486 1.887 0.669; H -1.139 -0.320 2.046; H -2.833 -0.414 2.266; H -2.310 -1.862 0.302; H -3.022 -0.399 -0.413; C 1.944 -0.284 -2.247; C 0.627 0.454 -2.477; C 0.484 1.663 -1.557; H 2.128 -0.581 -1.197; H 2.026 -1.192 -2.847; H 2.777 0.376 -2.492; H -0.222 -0.268 -2.323; H 0.517 0.667 -3.545; H 1.406 2.248 -1.551; H -0.339 2.308 -1.880"}}, {"species": "propene", "name": "propene", "formula": "C3H6", "smiles": "C=CC", "spin": "singlet"}], "run_times": ["search over shapes, conformers and spins, with the learned potential OrbMol-v2, 3 runs (9 to 31 atoms): 18 to 500 s each on 4 vCPUs (AMD EPYC).", "PBE0-D3(BJ) relaxations and vibrations, in the DFT code (31 atoms): 417 s on 16 vCPUs (AMD EPYC).", "single points in four functionals, with PBE0's charges and bond orders, in the DFT code, 2 runs (31 atoms): 179 to 182 s each on 16 vCPUs (AMD EPYC).", "PBE0-D3(BJ) relaxations and vibrations, in the DFT code (22 atoms): 356 s on 8 vCPUs (AMD EPYC).", "single points in four functionals, with PBE0's charges and bond orders, in the DFT code (22 atoms): 166 s on 8 vCPUs (AMD EPYC).", "PBE0-D3(BJ) relaxations and vibrations, in the DFT code (9 atoms): 12 s on 4 vCPUs (AMD EPYC).", "single points in four functionals, with PBE0's charges and bond orders, in the DFT code (9 atoms): 27 s on 4 vCPUs (AMD EPYC).", "PBE0 single points without and with spin–orbit coupling, in the DFT code, 3 runs (22 to 31 atoms): 22 to 41 s each on 8 vCPUs (AMD EPYC).", "CCSD(T) in a triple-zeta basis, and MP2 in a quadruple-zeta one, in the DFT code, 2 runs (31 atoms): 49 to 52 s each on one H200.", "CCSD(T) in a triple-zeta basis, and MP2 in a quadruple-zeta one, in the DFT code (22 atoms): 354 s on 32 vCPUs (AMD EPYC).", "PBE0 single points without and with spin–orbit coupling, in the DFT code (9 atoms): 4 s on 4 vCPUs (AMD EPYC).", "CCSD(T) in a triple-zeta basis, and MP2 in a quadruple-zeta one, in the DFT code (9 atoms): 7 s on 8 vCPUs (AMD EPYC).", "search for the saddle point, with the learned potential OrbMol-v2 (31 atoms): 1,101 s on 4 vCPUs (AMD EPYC).", "PBE0-D3(BJ) saddle search and vibrations, in the DFT code (31 atoms): 665 s on 16 vCPUs (AMD EPYC)."]}